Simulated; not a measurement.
{"formula": "CuSbS2", "space_group": "Cc", "property": "relaxed structure and formation energy", "method": {"name": "r²SCAN", "program": "dft", "known_error": "On compounds other than oxides and halides in our tests, it missed measured formation enthalpies by 0.06 eV per atom and volumes by 1.6% on average. Its competing phases and elements may have used any of our builds. Put on one zero, their energies agreed within 0.13 meV per atom in nine of ten, but about one magnetic run in fifty ended in another state."}, "notes": ["A learned potential took the relaxation's first steps, and DFT finished it. No distortion of lower symmetry was looked for, except any that an order of spins or orbitals brings, so the crystal may be unstable against one.", "The values with spin–orbit coupling rest on a further run, with no atom moved. All the others leave it out.", "The hull is built from a list of measured and predicted phases of these elements, in the same method. Most of those were relaxed by a learned potential and then loosely by DFT, which in a few left the potential's cell as it was.", "In our tests the cohesive energies of 22 transition metals missed by 0.4 eV per atom on average, and a compound carries its elements' errors in proportion.", "A label such as Cu1 counts that element's sites, in the structure's order.", "The formation energy is relative to fcc Cu, rhombohedral Sb and orthorhombic S₈.", "r²SCAN puts Cu's and Ag's filled d levels too high, so such a compound's gap is typically 0.6 to 1.1 eV too narrow, and can close."], "structure": {"cell": {"a": 11.746, "b": 4.793, "c": 12.557, "beta": 102.54}, "sites": [["Cu", "4a", 0, 0.0225, 0], ["Cu", "4a", 0.0268, 0.4784, 0.2788], ["Sb", "4a", 0.2572, 0.4473, 0.6308], ["Sb", "4a", 0.2526, 0.0689, 0.8665], ["S", "4a", 0.0998, 0.2408, 0.1577], ["S", "4a", 0.1338, 0.2724, 0.4452], ["S", "4a", 0.3715, 0.2105, 0.0506], ["S", "4a", 0.4065, 0.2588, 0.3399]], "relaxed_in": "r²SCAN", "before_relaxation": {"source": "a guess, made by putting other elements into another crystal's structure, and relaxing or resizing it with learned potentials", "space_group": "Cc", "cell": {"a": 11.867, "b": 4.613, "c": 12.739, "beta": 100.33}, "sites": [["Cu", "4a", 0, 0.0299, 0], ["Cu", "4a", 0.0273, 0.462, 0.2816], ["Sb", "4a", 0.2491, 0.4344, 0.628], ["Sb", "4a", 0.2618, 0.0824, 0.8737], ["S", "4a", 0.0986, 0.2253, 0.1581], ["S", "4a", 0.1361, 0.2768, 0.4438], ["S", "4a", 0.3712, 0.2069, 0.055], ["S", "4a", 0.4098, 0.2656, 0.3412]]}}, "values": {"formation_energy_eV_per_atom": -0.29, "energy_above_hull_meV_per_atom": 35, "cohesive_energy_eV_per_atom": 3.38, "band_gap_eV": 0.98, "gap_is_direct": false, "least_direct_gap_eV": 1.06, "density_g_per_cm3": 4.8, "volume_Å3_per_atom": 21.56, "magnetic_order": "none", "formation_energy_with_spin_orbit_eV_per_atom": -0.285, "band_gap_with_spin_orbit_eV": 0.95, "least_direct_gap_with_spin_orbit_eV": 1.03, "dimensions_of_bonding": 3, "is_polar": true, "nearest_neighbours_Å": {"Cu–S": 2.2, "Sb–S": 2.46}, "neighbours": {"Cu1": "4 S (1 at 2.31, 2 at 2.32 and 1 at 2.33 Å) [CuS₄ tetrahedron, angles 102 to 126°]", "Cu2": "4 S (3 at 2.20 to 2.40 and 1 at 3.24 Å) [CuS₄, flat, with angles of 78 to 176°; 1 more S at 3.87 Å]", "Sb1 and Sb2": "4 S (3 at 2.46 to 2.60 and 1 at 3.15 to 3.20 Å) [SbS₃ trigonal pyramid; more S from 3.65 Å]", "S1 and S4": "2 Cu at 2.20 to 2.32 Å and 2 Sb (1 at 2.46 to 2.47 and 1 at 3.15 to 3.20 Å)", "S2": "2 Cu at 2.33 and 2.40 Å and 2 Sb at 2.49 and 2.60 Å", "S3": "2 Cu at 2.31 and 3.24 Å and 2 Sb at 2.47 and 2.52 Å"}, "shortest_distances_of_other_pairs_Å": {"Cu–Sb": 3.42, "Sb–Sb": 3.48, "Cu–Cu": 3.73}, "lowest_mixture_of_other_formulas": [{"formula": "Cu9Sb4S12", "space_group": "R3", "share_of_atoms": 0.694, "formation_energy_eV_per_atom": -0.347, "structure_is_by_analogy": true}, {"formula": "Sb2S3", "space_group": "Pnma", "share_of_atoms": 0.278, "formation_energy_eV_per_atom": -0.304, "structure_is_from": "the Materials Project"}, {"formula": "Sb", "share_of_atoms": 0.028}], "energy_above_that_mixture_meV_per_atom": 35}, "measured": ["Measured on CuSbS2 (Pnma): band gap 1.5 eV.", "Measured on CuSbS2 (Pnma): band gap 1.5 eV (approximate).", "Measured on CuSbS2 (chalcostibite, Pnma): density 4.95 g/cm³.", "Measured on CuSbS2 (Pnma): formation enthalpy -119 kJ/mol, or -0.308 eV/atom (298 K, EMF).", "Measured on CuSbS2 (Pnma): formation enthalpy -126.9 kJ/mol (powder, 298 K, EMF with a Cu+ solid electrolyte).", "Measured on CuSbS2 (Pnma): smallest direct gap 1.6 eV (300 K, optical absorption).", "Measured on CuSbS2 (orthorhombic chalcostibite, Pnma): smallest direct gap 1.41 eV (powder, UV-VIS-NIR diffuse reflectance).", "Measured on CuSbS2 (Pnma): volume 20.70 Å³/atom (diffraction).", "Measured on CuSbS2 (Pnma): volume 20.69 Å³/atom (diffraction)."], "notes_on_the_results": {"notes": ["Through its 4 S, Cu1 shares corners with 4 Cu (Cu–S–Cu 101 to 128°) and 8 Sb. Through its 4 S, Cu2 shares edges with 2 Sb, and corners with 4 Cu (Cu–S–Cu 101 to 128°) and 4 Sb. Through its 4 S, each Sb shares edges with 1 Cu and 1 Sb, and corners with 6 Cu and 2 Sb (Sb–S–Sb 108°).", "Another structure of this formula, a measured one (COD 9009503) in space group Pnma, lies 28 meV per atom below the crystal. That structure has a formation energy of −0.318 eV per atom and 21.0 Å³ per atom, and is listed with 16 atoms in its primitive cell. On its own mesh of k-points, that structure's gap is 1.0 eV in r²SCAN.", "No moments survive from a start with parallel spins.", "The band gap is indirect, from a point near k = (0, 0.18, 0) to the zone-boundary point k = (1, 0, 0). The least direct gap lies at a point near k = (0.69, 0, 0.19). Here k is in the reciprocal axes of the conventional cell."]}, "run_times": {"relaxation_and_ground_state": ["The learned potential PET-MAD, first guess at the structure, which DFT may not use (16 atoms): 15 s on 4 vCPUs (AMD EPYC).", "r²SCAN single point, 2 runs (16 atoms): 17 s (40 k-points) and 29 s (30 k-points, spin-polarised) on 4 vCPUs (Intel Xeon).", "r²SCAN single point (16 atoms, 120 k-points): 7 s on 16 vCPUs (AMD EPYC).", "r²SCAN relaxation (16 atoms, 30 k-points, 7 steps): 12 s on 16 vCPUs (Intel Xeon).", "r²SCAN single point with band energies, 4 runs (16 atoms, 80 k-points): from 9 s (bands at 10 k-points) to 89 s (bands at 147 k-points) on 16 vCPUs, summing to 2.1 min.", "r²SCAN+SOC single point with band energies (16 atoms, 40 k-points, bands at 15 k-points): 24 s on 16 vCPUs (AMD EPYC).", "Together these used 49 vCPU-minutes."]}}